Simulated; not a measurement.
{"formula": "Pb3ZrTi2O9", "space_group": "Cm", "property": "point defect", "of": {"defect": "Zr on Ti's site", "site": ["Ti", "2a", 0.3055, 0, 0.8242]}, "method": {"name": "r²SCAN supercell at one k-point, searched from several starting structures in PBEsol, corrected for its size, and set against HSE06's band edges", "program": "VASP 6.6.1, with our DFT code for the band edges and the permittivity, and pydefect 0.10.1 for the correction"}, "notes": ["Where Zr has a partly filled d or f shell, its levels are less sure, since r²SCAN misplaces such a shell.", "O₂ is taken as no richer than at 1000 K and 1 bar, and all else is at 0 K.", "An electron that might trap itself beside it wasn't sought. Only the nearest neighbours are listed, so longer bonds may be left out. In such a compound of Pb and Ti, HSE06's gap may be too wide as well as too narrow, and the levels' depths err with it. The edges' error also passes into the formation energies of charged states, and of those with a shallow or localised carrier.", "The remaining notes are on the crystal's structure and ground state.", "The gap in r²SCAN is typically 20 to 30% too narrow, by our tests."], "values": {"host_band_gap_eV": 3.38, "stable_charges": [0], "transition_levels": [], "formation_energy_with_fermi_level_at_valence_band_top_eV": {"+2": 0.69, "0": 0.17}, "formation_energy_with_fermi_level_in_mid_gap_eV": 0.17, "growth_for_these_energies": {"favours_the_defect": "most", "chemical_potentials_from_elements_at_0_K_eV": {"Zr": -6.24, "Ti": -5.23}, "in_equilibrium_with": ["the phases into which the crystal would decompose, in its place", "solid PbO from the Materials Project", "solid ZrO₂ from the Materials Project", "solid PbTiO₃ from the Materials Project"]}}, "structure": {"cell": {"a": 10.277, "b": 5.603, "c": 7.035, "beta": 85.87}, "sites": [["Pb", "2a", 0, 0, 0], ["Pb", "2a", 0.3346, 0, 0.3257], ["Pb", "2a", 0.6577, 0, 0.6918], ["Zr", "2a", 0.976, 0, 0.4957], ["Ti", "2a", 0.3055, 0, 0.8242], ["Ti", "2a", 0.6511, 0, 0.1651], ["O", "2a", 0.1192, 0, 0.6615], ["O", "2a", 0.4409, 0, -0.0332], ["O", "2a", 0.7878, 0, 0.3039], ["O", "4b", 0.0345, 0.2623, 0.297], ["O", "4b", 0.1962, 0.2527, -0.0254], ["O", "4b", 0.358, 0.2449, 0.6414]], "relaxed_in": "r²SCAN", "starting_structure": "a calculated one from the Materials Project"}, "ground_state": {"method": "r²SCAN", "program": "our DFT code", "energy_above_hull_meV_per_atom": 20, "magnetic_order": "none"}, "notes_on_the_results": {"notes": ["Charges from +2 to −2 were calculated, in a supercell of 90 atoms whose images lie 10.3 Å apart. There, at one mean-value k-point, away from Γ, VASP relaxed 18 defect structures with PBEsol, and then, with r²SCAN, the best at each charge that the defect held. A relaxation stops, often at its first step in the second functional, once it is predicted to gain under 4 meV more in the first or 8 meV in the second, and that gain is counted. One that runs out of steps may have up to 50 meV left. The size correction (after Kumagai and Oba) uses a static permittivity of 22 to 172 by axis. Of two sites it is on the one that is lowest at a charge of 0, by 0.03 eV in PBEsol. Its other charges were started only there, and on another site its levels may differ.", "Aligned by the mean electrostatic potential, HSE06's valence-band top lies 0.40 eV below r²SCAN's, and its conduction-band bottom 0.51 eV above r²SCAN's, whose gap is 2.48 eV with the supercell's settings. These values leave out spin–orbit coupling, which narrows the ground state's gap by 0.03 eV. Unless it is said below, a deep level stays put while those edges move, so its depth changes by that edge's shift.", "The defect is neutral at every Fermi level, with no level in the gap. No positive state was found to be stable in the gap (though the crossing (+2/0) lies only 0.26 eV inside the valence band).", "At a charge of 0, it has 6 O at 1.99 to 2.29 Å, where Ti had 6 O at 1.77 to 2.30 Å.", "At a charge of +2 it or the atoms near it can rearrange, but the best such structure that was found misses being stable by 0.52 eV where it comes nearest: it has 6 O at 1.97 to 2.13 Å, where Ti had 5 O at 1.77 to 2.05 Å, and lies 0.4 Å off the site, and one O atom has moved 1.1 Å off its site, and two O have formed a bond of 1.50 Å.", "These energies put the crystal 20 meV per atom above its competing phases of other formulas, which is within the functional's error, so it is taken as level with them, which narrows the chemical potentials' range or fixes them."], "on_the_method": {"known_error": "This sort of defect wasn't checked systematically, but donors' levels deeper than 0.1 eV were 0.4 eV from measured ones on average, and anion vacancies' 0.6 eV; formation energies were 0.5 eV off for Schottky and Frenkel pairs, nearly all in halides, and a like calculation of neutral oxygen vacancies was 0.8 eV off."}}, "run_times": {"this_property": ["Our DFT code, r²SCAN single point (15 atoms, 48 k-points): 14 s on 4 vCPUs (Intel Xeon).", "Our DFT code, HSE06 single point with band energies (15 atoms, 48 k-points, bands at 4 k-points): 63 s on 16 vCPUs (AMD EPYC).", "Our DFT code, r²SCAN single point with band energies (15 atoms, 90 k-points, bands at 4 k-points): 22 s on 4 vCPUs (Intel Xeon).", "Our DFT code, r²SCAN DFPT Γ-point phonons, permittivity and Born charges with their ground state (15 atoms, 48 k-points, further k-points of its own for the field's response): 40 s on 16 vCPUs (AMD EPYC).", "Our DFT code, r²SCAN DFPT Γ-point phonons with their ground state (15 atoms, 240 k-points): 98 s on 16 vCPUs (AMD EPYC).", "pydefect, finite-size charge corrections, 19 runs: 2 to 10 s each on 4 vCPUs (AMD EPYC), summing to 69 s.", "Its runs, timed or not, include those on the perfect crystal, and any on an element, but not those behind its hull of competing phases."]}}